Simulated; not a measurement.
{"formula": "BaMnRuO6", "space_group": "P312", "property": "effective masses", "method": {"name": "r²SCAN+U without spin–orbit coupling or phonons, as the bare bands' conductivity masses, averaged over each edge's carriers at 300 K", "program": "The DFT code and BoltzTraP2 26.3.1", "known_error": "We have no test on magnets, whose masses depend strongly on the functional and the U."}, "notes": ["A carrier's mass is the harmonic mean over directions.", "The distance to the next band is the least at one k-point, among the states within 0.1 eV of the edge.", "The masses are averaged over magnetic domains.", "A density-of-states mass is that of one band with both spins which would hold as many carriers.", "The moments are held in their order, which a real crystal may have lost at 300 K. Another order, even of nearly the same energy, can halve or double a heavy mass.", "These masses can depend strongly on the U, and with the same U two codes differed by a quarter in one of our tests. Real carriers in such a crystal may hop as small polarons, which are left out.", "Coordinates of k are in the reciprocal axes of the conventional cell.", "The remaining notes are on the crystal's structure and ground state.", "r²SCAN+U can choose the wrong magnetic order, or give one to a crystal that really has none."], "caution": "Some of these results are doubtful; see the notes after them.", "structure": {"cell": {"a": 5.099, "c": 5.702}, "sites": [["Ba", "1a", 0, 0, 0], ["Mn", "1d", "1/3", "2/3", 0.5], ["Ru", "1f", "2/3", "1/3", 0.5], ["O", "6l", 0.0029, 0.3945, 0.6874]], "relaxed_in": "r²SCAN+U (U = 1.7 eV on Mn)", "starting_structure": "a calculated one from the Alexandria database"}, "values": {"electron_mass_mₑ": 1.5, "electron_masses_by_direction_mₑ": {"in the ab plane": 1.2, "along c": 3.5}, "electron_density_of_states_mass_mₑ": 1.9, "effective_density_of_conduction_states_at_300_K_per_cm3": 6.4e+19, "conduction_bottom_at": "near k = (0.29, 0, 0)", "distance_to_the_next_conduction_band_of_its_spin_eV": 2.63, "distance_to_the_conduction_bottom_of_the_other_spin_eV": 0.61, "hole_mass_mₑ": 1.0, "hole_masses_by_direction_mₑ": {"in the ab plane": 0.76, "along c": 4.1}, "hole_density_of_states_mass_mₑ": 1.2, "effective_density_of_valence_states_at_300_K_per_cm3": 3.5e+19, "valence_top_at": "M", "distance_to_the_next_valence_band_of_its_spin_eV": 0.51, "distance_to_the_valence_top_of_the_other_spin_eV": 0.65}, "ground_state": {"method": "r²SCAN+U", "program": "dft", "energy_above_hull_meV_per_atom": 14, "magnetic_order": "ferrimagnetic", "kind_of_order_is_decided_in_this_method": false}, "notes_on_the_results": {"notes": ["The gap of these bands, 0.14 eV, is well under HSE06's, 1.33, but HSE06 can overstate the gaps of such compounds, so either may be the nearer.", "The real crystal may be a metal, without these band edges.", "The remaining notes are on the crystal's structure and ground state.", "The magnetic order is undecided, since the lowest states are too close to rank with confidence.", "A distortion to a lower symmetry strains the crystal by up to 1.8% and shifts atoms by up to 0.05 Å, which is averaged out in the structure that is given.", "The crystal has moments on Ru, which has no U, and in our tests on such compounds so narrow a gap in r²SCAN+U was typically a seventh of HSE06's.", "The ground state leaves out spin–orbit coupling, which is strong on Ru, and can change or remove the moments, and with them the order and any gap."]}, "run_times": {"this_property": ["r²SCAN+U single point with band energies, 6 runs (9 atoms, 300 k-points, spin-polarised): from 11 s (bands at 1 k-point) to 45 s (bands at 320 k-points) on 16 vCPUs (AMD EPYC), summing to 3.0 min.", "BoltzTraP2, band interpolation and Boltzmann transport (9 atoms, 3 bands, 645 irreducible k-points): 10 s on 4 vCPUs (AMD EPYC).", "Together these used 49 vCPU-minutes."]}}